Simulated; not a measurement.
{"formula": "TbPO4", "space_group": "I4_1/amd", "property": "point defect", "of": {"defect": "Mn on Tb's site"}, "method": {"name": "r²SCAN supercell at one k-point, searched from several starting structures in PBEsol, relaxed in VASP, given its energies by single points in our DFT code, corrected for its size, and set against HSE06's band edges", "program": "VASP 6.6.1 for the supercells' structures, with our DFT code for their energies, our DFT code for the band edges and the permittivity, and pydefect 0.10.1 for the correction", "known_error": "Twenty-nine levels of Ti to Cu, nearly all in tetrahedral semiconductors, were 0.2 eV from measured ones on average, but both in gaps of over 3.5 eV were 0.8 too high; formation energies were 0.5 eV off for Schottky and Frenkel pairs, nearly all in halides, and a like calculation of neutral oxygen vacancies was 0.8 eV off. All those tests but the oxygen vacancies' had VASP's energies for the supercells, and not our DFT code's. The cells weren't relaxed again in our DFT code, which would usually change the energies only slightly. A capture's relaxation and emission peak are more sensitive to that."}, "notes": ["Charges from +4 to −4 were calculated, in a supercell of 72 atoms whose images lie 9.8 Å apart. There, at one mean-value k-point, away from Γ, VASP relaxed 58 defect structures with PBEsol, and then, with r²SCAN, the best at each charge that the defect held. A relaxation stops, often at its first step in the second functional, once it is predicted to gain under 4 meV more in the first or 8 meV in the second, and that gain is counted. One that runs out of steps may have up to 50 meV left. The size correction (after Kumagai and Oba) uses a static permittivity of 8.1 to 9.1 by axis.", "Aligned by the mean electrostatic potential, HSE06's valence-band top lies 0.82 eV below r²SCAN's, and its conduction-band bottom 0.34 eV above r²SCAN's, whose gap is 6.72 eV with the supercell's settings. The 4f electrons of Tb are held in the core, so any band edge, level or trapping that they would bring is left out. Unless it is said below, a deep level stays put while those edges move, so its depth changes by that edge's shift.", "The competing phases have Tb only as trivalent, so a real phase with another valence could raise the defect's least cost.", "Where Mn has a partly filled d or f shell, its levels are less sure, since r²SCAN misplaces such a shell.", "The remaining notes are on the crystal's structure and ground state.", "Tb is calculated as trivalent, with its 4f electrons held in the core, so their moment and levels are left out. Its PAW file is pslibrary's, regenerated with an added f projector that was set by agreement with VASP.", "Tb's filled 4f level can really lie above the anions' bands, and narrow the gap greatly.", "The gap in r²SCAN is usually too narrow, unless a real 4f level lies inside it."], "caution": "Some of these results are doubtful; see the notes after them.", "structure": {"origin_choice": 2, "cell": {"a": 6.925, "c": 6.044}, "sites": [["Tb", "4a", 0, 0.75, 0.125], ["P", "4b", 0, 0.25, 0.375], ["O", "16h", 0, 0.0757, 0.2164]], "relaxed_in": "r²SCAN", "starting_structure": "a measured one from the Crystallography Open Database"}, "values": {"host_band_gap_eV": 7.88, "stable_charges": [1, 0, -1, -4], "transition_levels": [{"charges": "+1/0", "above_valence_band_eV": 0.79, "below_conduction_band_eV": 7.09}, {"charges": "0/-1", "above_valence_band_eV": 1.75, "below_conduction_band_eV": 6.13}, {"charges": "-1/-4", "above_valence_band_eV": 7.55, "below_conduction_band_eV": 0.33}], "formation_energy_with_fermi_level_at_valence_band_top_eV": {"+1": 1.07, "0": 1.86, "-1": 3.62, "-2": 11.59, "-4": 26.28}, "formation_energy_with_fermi_level_in_mid_gap_eV": -0.32, "growth_for_these_energies": {"favours_the_defect": "most", "chemical_potentials_from_elements_at_0_K_eV": {"Mn": -3.83, "Tb": -9.94}, "in_equilibrium_with": ["solid MnPO₄ (structure by analogy)"]}, "unpaired_electrons_outside_4f_shells": {"+1": 3, "0": 4, "-1": 5, "-4": 4}, "capture_of_a_carrier": {"charge_before": 0, "captures": "electron", "zero_phonon_line_eV": 6.13, "relaxation_energy_eV": 1.46, "mean_phonon_energy_meV": 70, "huang_rhys_factor": 20.8, "classical_barrier_to_nonradiative_capture_eV": 3.71, "emission_peak_if_radiative_eV": 4.66, "emission_width_at_300_K_eV": 0.81}}, "ground_state": {"method": "r²SCAN", "program": "our DFT code", "energy_above_hull_meV_per_atom": 0, "magnetic_order_without_4f_moments": "none"}, "notes_on_the_results": {"notes": ["The formation energies and levels are from single points in our DFT code with r²SCAN, at the same k-point, on the structures that VASP relaxed: the perfect cell's and the defect's at charges of +2, +1, 0, −1, −2, −3 and −4. The elements' energies are our DFT code's too, as the chemical potentials are. The structures, the spins, the orbitals that decide which states count and the relaxation that follows a capture are VASP's. So are r²SCAN's own gap and band edges above, and the energy by which the perfect crystal traps a carrier, which therefore compares only roughly with the energies here. Any other structure's energy is VASP's, plus the two codes' difference at the nearest of those charges. Our DFT code holds the 4f electrons of Tb in the core too, with an f projector that was set by agreement with VASP.", "The level (−1/−4) takes more than one electron at once (negative U), and there the charge −2 lies 0.42 eV higher and −3 lies 1.16 eV higher.", "At a charge of +1, with three unpaired electrons and 88% of the atoms' spin on one Mn, it has 5 O at 1.89 to 2.04 Å, where Tb had 8 O at 2.32 to 2.39 Å (of which 3 O are now 2.63 to 2.82 Å away), and lies 0.5 Å off the site. At a charge of 0, with four unpaired electrons and 94% of the atoms' spin on one Mn, it has 5 O at 2.00 to 2.15 Å, where Tb had 8 O at 2.32 to 2.39 Å (of which 3 O are now 2.58 to 2.68 Å away), and lies 0.3 Å off the site. At a charge of −1, with five unpaired electrons and 97% of the atoms' spin on one Mn, it has 8 O at 2.27 to 2.42 Å, where Tb had 8 O at 2.32 to 2.39 Å. At a charge of −4, with four unpaired electrons and 92% of the atoms' spin on one Mn, it has 3 O at 2.06 to 2.11 Å and 1 P at 2.28 Å, where Tb had 8 O at 2.32 to 2.39 Å (of which 5 O are now 2.87 to 3.65 Å away), and lies 1.4 Å off the site, and one O atom has moved 1.9 Å off its site.", "At a charge of 0 the defect can capture an electron from the conduction-band bottom, which frees 6.13 eV. The atoms then move, by 3.7 amu^½ Å in mass-weighted distance, and give 1.46 eV to phonons, so the emission peaks at 4.66 eV. Of that relaxation, 0.41 eV is the correction for the cell's size, mostly for the ions' polarisation beyond it. The motion and its forces are only those within the cell. By the forces that set off that motion, the phonons' mean energy is 70 meV, and so the Huang–Rhys factor is 21. That makes the band 0.76 eV wide at half its height in the cold, and 0.81 eV at 300 K. The two states' parabolas cross 3.7 eV up, which is the classical barrier to capture without light. Any error in HSE06's gap passes into these energies. Stiff modes rule the phonons' mean energy, so the Huang–Rhys factor is a lower bound. This isn't the light of a transition within Mn's own d or f shells, which wasn't calculated. The electron is taken from its band's edge, though by this method it first traps itself in this crystal, by 0.48 eV, which would lower the zero-phonon line by as much. In our tests in GaN, this method's emission peaks were 0.15 to 0.9 eV too low.", "With the Fermi level at the valence-band top, the formation energy is 3.13 eV at a charge of +2 and 19.89 eV at −3. By these runs those charges are never stable, and in a larger cell the defect may not keep +2.", "O₂ is taken as no richer than at 1000 K and 1 bar, and all else is at 0 K. With the Fermi level less than 4.26 eV below the conduction-band bottom its energy is below zero, so it would form until it had pushed the Fermi level back.", "The size correction reaches 3.3 eV, so the energy at a charge of −4 is less sure. The level (+1/0) lies inside r²SCAN's own valence band, and would leave the gap if it moved with that edge to HSE06's. The level (−1/−4) lies inside r²SCAN's own conduction band, and would leave the gap if it moved with that edge to HSE06's. By this method, the last electron at a charge of −4 is bound hardly more deeply, if at all, than one that traps itself in the perfect crystal, which gains 0.48 eV with its self-interaction avoided. So it may belong or pass to the host, and that charge may not be stable. Only the nearest neighbours are listed, so longer bonds may be left out. HSE06 often makes so wide a gap too narrow, by a few tenths of an eV or, in the widest, by over 2 eV, so levels may lie further from one edge or both than is given, and one just inside the true gap may be missed. The edges' error also passes into the formation energies of charged states, and of those with a shallow or localised carrier.", "The remaining notes are on the crystal's structure and ground state.", "Only estimates put some other structures of this formula higher, so one may still be lower. They rest partly on a stored DFT result in VASP's r²SCAN, shifted by a fit to the scale of our DFT code's r²SCAN, and partly on a structure that a learned potential relaxed, and DFT didn't."]}, "run_times": {"this_property": ["Our DFT code, r²SCAN single point (12 atoms, 4×4×4 k-mesh): 8 s on 4 vCPUs (Intel Xeon).", "Our DFT code, HSE06 single point with band energies (12 atoms, 32 k-points, bands at 2 k-points): 18 s on 16 vCPUs (Intel Xeon).", "Our DFT code, r²SCAN single point with band energies (12 atoms, 5×5×5 k-mesh, bands at 4 k-points): 9 s on 4 vCPUs (Intel Xeon).", "Our DFT code, r²SCAN DFPT Γ-point phonons, permittivity and Born charges with their ground state (12 atoms, 4×4×4 k-mesh): 43 s on 16 vCPUs (AMD EPYC).", "pydefect, finite-size charge corrections, 62 runs: 2 to 3 s each on 4 vCPUs, summing to 2.3 min.", "Our DFT code, r²SCAN single point, 8 runs (72 atoms, 1 k-point): from 9 s to 27 s (spin-polarised, charged cell) on 16 vCPUs (Intel Xeon), summing to 2.8 min.", "Its runs, timed or not, include those on the perfect crystal, and any on an element, but not those behind its hull of competing phases."]}}